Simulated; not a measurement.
{"material": "amorphous SiO₂/largely crystalline HfO₂ with an oxide layer of 50% Ca and 50% La", "family": "dipole layers between amorphous silica and largely crystalline hafnia", "design": {"dopant": "Ca", "codopant": "La", "share": 50}, "added_cations_1e14_per_cm2": {"Ca": 3.63, "La": 3.63}, "method": "Learned potentials made this structure. NEP89 quenched the two films, and PET-MAD relaxed them, and then, with every mass set to 25 u, melted the middle of the stack at 5000 K, held it at 3200 K for 4.5 ps, cooled it to 1400 K in 9 ps and then to 100 K, and relaxed it. r²SCAN at 500 eV (PAW, Γ point, dipole correction) then relaxed it for up to 12 steps, towards 0.12 eV/Å. Atoms tagged 0 stayed where the potentials put them, and those tagged 2 moved as one body. The undoped stacks' and crystalline oxides' values were calculated beforehand in the DFT code, with the same PAW files. A threshold shift is the vacuum step of a blank, which is the same stack with a layer of HfO₂, less this stack's.", "check_against_measurements": "This method missed its check: for six elements, differences between mean shifts were 0.32 V off, where 0.25 was allowed and predicting no change gives 0.44. That supports a large change's direction, and not its size. The other quantities are unchecked. No measured shift was compared for Ca.", "limits": "There is no silicon channel, gate metal or fixed charge, and the layer was put at the interface by hand. The potentials have no explicit long-range electrostatics. PET-MAD's energies favour large dipoles more than r²SCAN's do, so it probably exaggerates differences between layers. The slab's free faces can set its gap. The melt's height is fixed by an assumed volume for each oxide, which the added thickness mostly repeats.", "note": "This is one small glass. Its step scatters from glass to glass by 0.6 to 1.2 V, depending on the layer, so only the mean of many is a prediction. A state's shares are as the DFT code divides it among the atoms, and another division would give other shares.", "zero_of_the_shifts": "The blank only adds HfO₂ to HfO₂, which should shift nothing, yet its vacuum step lies 0.26 ± 0.05 V from that of the stack with no layer, for an unknown cause. So the zero of these shifts is unsure by about that much, and those from the blank were mostly more negative than the measured ones.", "threshold_shift_of_all_cells_V": {"mean": -0.722, "standard_error": 0.076, "cells": 127, "mean_from_the_stack_with_no_layer": -0.454}, "r2SCAN": {"vacuum_step_hafnia_less_silica_eV": -0.654, "slab_gap_eV": 4.154, "highest_filled_state_shares": {"O": 0.93, "Si": 0.0, "Hf": 0.03, "Ca": 0.02, "La": 0.01}, "lowest_empty_state_shares": {"O": 0.39, "Si": 0.0, "Hf": 0.61, "Ca": 0.0, "La": 0.0}, "threshold_shift_V": -1.187, "largest_force_left_eV_per_angstrom": 0.11, "dopants": {"Ca": {"effective_coordination_number": 4.27, "oxygen_bond_angstrom": 2.311, "share_of_its_oxygens_on_Si": 0.5, "share_of_its_oxygens_on_Hf": 0.44}, "La": {"effective_coordination_number": 5.09, "oxygen_bond_angstrom": 2.398, "share_of_its_oxygens_on_Si": 0.5, "share_of_its_oxygens_on_Hf": 0.44}}, "Si_O_Si_bridges": 42, "oxygens_on_one_Si": 12, "O_O_bonds": 0}, "structure_from_the_learned_potentials": {"cell_angstrom": [10.5, 10.5, 29.0], "elements": "O Si O Si O O Si Si O Si O Si O O O O Si O O O O Si Si O O O Si O O O O O Si O O O O Si O O O O Si O O Si Si Si O O O Si O O Si O O O O O O Si Si O O O O O Si Si Si Si O Hf O O Hf O O O Hf Hf O O O Hf O Hf O Hf O O Hf O O O O Hf O O O O O Hf Hf O O Hf Hf O O Hf Hf O Hf O O Hf O O O O O O O O Hf O Hf O Hf O O O O O O Hf O O O Hf Hf Hf Ca O O O O O O La La O O Ca Ca O O La Ca La", "tags": "001110000111110001010111100110010101011101101011111100110110000000000011112222222112121111212222121111112121222222222121111222211122121211112111111111111111111111", "positions_angstrom": [[10.264, 2.8, 5.338], [2.263, 7.018, 6.883], [2.762, 4.425, 12.85], [6.867, 0.116, 12.396], [2.948, 6.548, 11.261], [3.798, 2.827, 8.128], [10.419, 5.594, 7.378], [8.931, 3.667, 5.847], [3.517, 6.931, 5.88], [3.742, 5.721, 12.518], [5.83, 2.692, 9.868], [4.202, 2.464, 9.649], [6.358, 5.812, 9.803], [7.715, 9.208, 12.258], [2.628, 7.058, 8.463], [5.298, 7.05, 7.704], [6.586, 6.3, 8.296], [2.463, 2.708, 17.82], [7.691, 7.498, 8.361], [9.098, 6.697, 10.618], [1.378, 5.684, 6.7], [2.364, 1.359, 16.841], [3.97, 10.163, 11.009], [8.734, 2.564, 9.677], [9.378, 9.08, 9.53], [4.754, 1.205, 6.186], [3.985, 2.627, 6.523], [6.849, 0.745, 13.827], [1.667, 2.044, 12.395], [5.816, 10.239, 8.157], [1.142, 0.468, 5.968], [3.822, 8.774, 10.16], [9.658, 3.0, 8.408], [0.556, 0.196, 10.905], [2.437, 2.69, 5.975], [2.848, 10.208, 12.163], [10.167, 6.987, 8.155], [7.538, 7.829, 13.243], [3.158, 3.318, 10.557], [5.452, 10.128, 11.67], [7.506, 3.908, 5.061], [1.224, 8.207, 10.391], [7.337, 2.643, 10.537], [3.308, 9.922, 7.278], [7.414, 4.005, 11.437], [5.055, 7.336, 6.116], [0.437, 9.55, 9.799], [9.103, 7.451, 9.251], [5.05, 5.024, 11.888], [6.966, 6.621, 12.278], [7.437, 1.159, 11.252], [1.988, 3.486, 11.701], [1.452, 8.335, 6.375], [1.031, 9.946, 8.375], [2.72, 7.591, 10.004], [3.862, 0.919, 10.018], [5.306, 8.948, 5.893], [0.684, 4.334, 11.397], [8.961, 7.308, 13.785], [5.923, 6.235, 5.251], [10.247, 4.506, 8.56], [1.723, 9.815, 6.953], [6.281, 4.722, 5.822], [6.855, 5.044, 7.311], [4.933, 3.802, 5.894], [8.547, 2.899, 7.23], [9.44, 5.187, 6.157], [0.447, 2.175, 7.823], [0.943, 2.064, 6.254], [4.836, 10.209, 6.851], [1.371, 0.442, 12.339], [6.528, 5.387, 11.361], [0.625, 7.831, 20.074], [0.489, 9.263, 18.602], [0.596, 6.427, 23.876], [0.591, 8.869, 23.937], [9.346, 2.481, 23.515], [2.342, 6.476, 21.917], [4.092, 6.426, 23.874], [2.343, 1.229, 21.933], [2.342, 7.722, 23.506], [4.108, 4.145, 18.269], [2.296, 8.172, 18.28], [9.342, 9.201, 22.124], [0.459, 4.354, 16.285], [5.845, 2.481, 23.515], [4.026, 0.061, 20.247], [5.847, 1.633, 19.744], [6.152, 8.257, 18.769], [2.308, 6.67, 19.782], [5.84, 6.48, 21.916], [2.299, 5.291, 18.322], [0.595, 5.064, 22.399], [2.343, 3.947, 22.118], [7.594, 8.869, 23.939], [0.594, 3.626, 23.934], [7.569, 0.152, 20.211], [9.343, 7.725, 23.508], [7.56, 2.712, 20.056], [1.066, 6.536, 14.478], [4.024, 7.828, 20.048], [4.355, 8.571, 16.59], [4.045, 2.628, 19.861], [9.5, 6.611, 19.861], [4.093, 10.316, 22.415], [0.702, 0.062, 20.26], [9.346, 6.477, 21.92], [0.528, 4.094, 18.184], [7.594, 10.317, 22.418], [5.845, 3.952, 22.12], [7.595, 1.184, 23.892], [2.344, 2.479, 23.515], [0.593, 10.316, 22.416], [9.347, 3.947, 22.116], [7.597, 5.063, 22.397], [0.597, 1.182, 23.892], [4.091, 8.867, 23.936], [9.303, 1.668, 19.766], [4.095, 1.181, 23.891], [7.664, 9.888, 16.446], [4.09, 5.302, 20.233], [7.589, 5.624, 20.082], [0.659, 2.598, 19.763], [5.844, 9.205, 22.128], [7.597, 3.626, 23.93], [5.844, 1.233, 21.933], [5.843, 7.723, 23.506], [5.645, 5.597, 18.21], [7.609, 9.652, 18.398], [7.55, 5.167, 16.42], [4.093, 5.063, 22.398], [2.342, 9.202, 22.124], [9.035, 8.263, 18.792], [9.344, 1.228, 21.934], [0.582, 5.301, 20.27], [7.592, 6.429, 23.87], [3.609, 1.099, 15.896], [2.359, 1.471, 19.843], [9.551, 5.58, 18.183], [5.695, 0.244, 18.194], [4.093, 3.624, 23.931], [7.574, 4.305, 18.214], [4.132, 9.218, 18.571], [5.686, 6.645, 19.872], [2.163, 8.187, 15.579], [0.923, 1.357, 16.179], [6.465, 8.177, 14.388], [3.936, 6.487, 13.893], [2.382, 0.213, 18.118], [4.114, 4.647, 16.33], [9.179, 3.031, 18.161], [0.236, 6.437, 12.335], [5.578, 6.367, 15.839], [0.614, 10.29, 13.566], [0.266, 8.894, 16.581], [2.262, 4.652, 15.113], [9.662, 6.21, 15.87], [9.451, 0.287, 18.278], [5.925, 3.04, 18.14], [5.575, 10.36, 15.585], [7.027, 9.595, 9.65], [9.72, 0.118, 15.492]]}, "structure_after_r2SCAN": {"cell_angstrom": [10.5, 10.5, 29.0], "elements": "O Si O Si O O Si Si O Si O Si O O O O Si O O O O Si Si O O O Si O O O O O Si O O O O Si O O O O Si O O Si Si Si O O O Si O O Si O O O O O O Si Si O O O O O Si Si Si Si O Hf O O Hf O O O Hf Hf O O O Hf O Hf O Hf O O Hf O O O O Hf O O O O O Hf Hf O O Hf Hf O O Hf Hf O Hf O O Hf O O O O O O O O Hf O Hf O Hf O O O O O O Hf O O O Hf Hf Hf Ca O O O O O O La La O O Ca Ca O O La Ca La", "tags": "001110000111110001010111100110010101011101101011111100110110000000000011112222222112121111212222121111112121222222222121111222211122121211112111111111111111111111", "positions_angstrom": [[10.264, 2.8, 5.338], [2.263, 7.018, 6.883], [2.647, 4.397, 12.776], [6.881, 0.078, 12.302], [2.914, 6.414, 11.106], [3.798, 2.827, 8.128], [10.419, 5.594, 7.378], [8.931, 3.667, 5.847], [3.517, 6.931, 5.88], [3.677, 5.627, 12.376], [5.796, 2.678, 9.814], [4.174, 2.402, 9.64], [6.328, 5.744, 9.763], [7.561, 9.124, 11.917], [2.628, 7.058, 8.463], [5.298, 7.05, 7.704], [6.586, 6.3, 8.296], [2.297, 2.776, 17.39], [7.691, 7.498, 8.361], [9.028, 6.635, 10.576], [1.378, 5.684, 6.7], [2.1, 1.411, 16.458], [3.962, 10.142, 11.062], [8.717, 2.535, 9.644], [9.415, 9.035, 9.52], [4.754, 1.205, 6.186], [3.985, 2.627, 6.523], [7.186, 0.682, 13.712], [1.604, 1.979, 12.424], [5.816, 10.239, 8.157], [1.142, 0.468, 5.968], [3.896, 8.72, 10.242], [9.658, 3.0, 8.408], [0.495, 0.189, 10.891], [2.437, 2.69, 5.975], [2.76, 10.136, 12.126], [10.167, 6.987, 8.155], [7.433, 7.82, 13.016], [3.101, 3.194, 10.555], [5.3, 10.301, 11.96], [7.506, 3.908, 5.061], [1.266, 8.214, 10.379], [7.3, 2.603, 10.468], [3.308, 9.922, 7.278], [7.377, 3.928, 11.41], [5.055, 7.336, 6.116], [0.456, 9.53, 9.798], [9.093, 7.424, 9.244], [4.972, 4.866, 11.786], [6.857, 6.504, 12.232], [7.37, 1.081, 11.092], [1.907, 3.39, 11.667], [1.452, 8.335, 6.375], [1.031, 9.946, 8.375], [2.753, 7.583, 9.994], [3.892, 0.838, 9.993], [5.306, 8.948, 5.893], [0.598, 4.185, 11.287], [8.871, 7.4, 13.571], [5.923, 6.235, 5.251], [10.247, 4.506, 8.56], [1.723, 9.815, 6.953], [6.281, 4.722, 5.822], [6.855, 5.044, 7.311], [4.933, 3.802, 5.894], [8.547, 2.899, 7.23], [9.44, 5.187, 6.157], [0.447, 2.175, 7.823], [0.943, 2.064, 6.254], [4.836, 10.209, 6.851], [1.312, 0.388, 12.331], [6.451, 5.28, 11.308], [0.4, 7.893, 19.71], [0.239, 9.324, 18.263], [0.36, 6.523, 23.506], [0.355, 8.965, 23.568], [9.109, 2.577, 23.145], [2.106, 6.572, 21.547], [3.855, 6.522, 23.504], [2.107, 1.325, 21.563], [2.106, 7.818, 23.136], [3.916, 4.192, 17.919], [2.061, 8.262, 17.919], [9.106, 9.297, 21.754], [0.197, 4.478, 15.916], [5.609, 2.577, 23.145], [3.78, 0.131, 19.877], [5.632, 1.713, 19.38], [5.903, 8.314, 18.415], [2.078, 6.733, 19.391], [5.603, 6.576, 21.546], [2.086, 5.358, 17.902], [0.359, 5.16, 22.029], [2.107, 4.043, 21.748], [7.358, 8.965, 23.569], [0.357, 3.722, 23.564], [7.32, 0.246, 19.865], [9.106, 7.821, 23.138], [7.342, 2.795, 19.697], [0.986, 6.704, 14.264], [3.784, 7.891, 19.674], [4.152, 8.687, 16.226], [3.818, 2.698, 19.498], [9.271, 6.676, 19.513], [3.857, 10.412, 22.045], [0.449, 0.154, 19.896], [9.11, 6.573, 21.55], [0.286, 4.158, 17.802], [7.358, 10.413, 22.048], [5.608, 4.048, 21.75], [7.358, 1.28, 23.522], [2.107, 2.575, 23.146], [0.357, 10.412, 22.046], [9.111, 4.043, 21.746], [7.36, 5.159, 22.027], [0.36, 1.278, 23.522], [3.855, 8.963, 23.566], [9.082, 1.743, 19.394], [3.858, 1.277, 23.521], [7.394, 9.848, 16.153], [3.849, 5.379, 19.863], [7.364, 5.699, 19.74], [0.45, 2.668, 19.356], [5.608, 9.301, 21.758], [7.36, 3.722, 23.56], [5.608, 1.329, 21.563], [5.606, 7.819, 23.136], [5.461, 5.637, 17.884], [7.355, 9.7, 18.093], [7.369, 5.268, 16.091], [3.857, 5.159, 22.029], [2.106, 9.298, 21.754], [8.776, 8.327, 18.493], [9.108, 1.324, 21.564], [0.37, 5.371, 19.895], [7.355, 6.525, 23.5], [3.28, 1.012, 15.468], [2.137, 1.541, 19.472], [9.323, 5.642, 17.844], [5.458, 0.317, 17.828], [3.856, 3.72, 23.562], [7.355, 4.392, 17.863], [3.895, 9.292, 18.217], [5.45, 6.713, 19.519], [1.882, 8.577, 15.156], [0.628, 1.467, 15.878], [6.338, 8.276, 14.089], [3.874, 6.498, 13.67], [2.122, 0.291, 17.752], [4.037, 4.651, 15.994], [8.952, 3.095, 17.792], [0.191, 6.326, 12.23], [5.413, 6.478, 15.564], [0.582, 10.17, 13.535], [-0.046, 8.916, 16.278], [2.115, 4.866, 15.005], [9.502, 6.437, 15.643], [9.186, 0.349, 17.917], [5.722, 3.088, 17.781], [5.363, 10.426, 15.241], [7.207, 9.703, 9.512], [9.384, 0.206, 15.227]]}, "run_times": ["melt and quench of 2 cells with the learned potential PET-MAD, 64 runs (162 atoms): 2,109 to 5,651 s each on 4 vCPUs (AMD EPYC, Intel Xeon).", "r²SCAN relaxation, 128 runs (162 atoms): 99 to 1,797 s each on 16 vCPUs (AMD EPYC, Intel Xeon).", "HSE06 single point, 4 runs (162 atoms): 420 to 709 s each on 16 vCPUs (AMD EPYC)."]}